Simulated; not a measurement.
{"property": "capture of carriers at a defect's level", "host": "wurtzite AlN", "formula": "AlN", "space_group": "P6_3mc", "defect": "Sc on a site of Al next to an interstitial H", "symbol": "Sc_Al–H_i", "level": "(+1/0)", "method": "Every value is calculated by DFT, and not measured, in our plane-wave PAW DFT code. Each is under its method's name: the screened hybrid HSE06; DD-r²SCAN, which is r²SCAN with a share of 1/ε∞ = 0.236 of unscreened exact exchange; the middle-range hybrid HISS; or plain r²SCAN, whose gap is too narrow. The cell has 160 sites, on r²SCAN's lattice, with one mean-value k-point and smooth cutoffs centred on 480 eV (HSE06 and HISS) and 510 eV (DD-r²SCAN and r²SCAN). Each charge's start came from a search of many sites, shapes and spins in r²SCAN and HSE06, on an earlier build. HSE06 relaxed those starts. To find two states that a downhill path joins, one charge's structure is then given the other charge and relaxed. Each method relaxed both states at those spins, and followed each along the line through the minima, with closed shells kept unpolarised. Lower electronic states were searched for at both minima's structures, and not at the other points. The points take a looser SCF tolerance than the default, which moved a test's energy by under 0.2 meV. Where the carrier leaves its orbital on the defect, the difference of the two curves is extended as a straight line. Levels have Kumagai and Oba's correction (Phys. Rev. B 89, 195205), and count from that method's own band edges. The ions beyond the cell are added, as a second vibration that a point charge displaces, to the relaxation energies, Huang–Rhys factors, light, barriers and cross-sections. Cross-sections follow Alkauskas, Yan and Van de Walle (Phys. Rev. B 90, 075202), on each method's anharmonic curves. All take HSE06's electron–phonon coupling with the bands within 26 meV of the edge, uncorrected for the cell's charge, and a point charge's Sommerfeld factor at HSE06's harmonic mean mass. That analysis is by our own code. There is no spin–orbit coupling, dispersion term, vibrational entropy or narrowing of the gap by vibrations.", "lab_check": {"result": "This kind missed most of the marks that were set before it was compared with measurements. Only its levels passed. The figures are HSE06's, mostly for Si, Ge and GaN, and no gate oxide or silicon nitride was checked.", "levels": "Passed in HSE06 and DD-r²SCAN, and missed in the other two. 55 of 57 were found, and missed by 0.13 eV on average (10% of the gap), and by up to 0.67. DD-r²SCAN's missed by 0.13, HISS's by 0.18 and r²SCAN's by 0.28. Differences within a host missed by 0.14 eV, which is 90% of their mean size, though those over 0.2 eV had the right sign in 93% of pairs. The only three in oxides (Ga₂O₃ and ZnO) were all about 0.4 eV too shallow (34 to 71% of their depth). HSE06's gaps of GaN and AlN are 8% too narrow, and the other hybrids' 5 to 16% too wide. Oxides' gaps may be further off.", "relaxation_energies": "Missed. 20 were too large by 0.17 eV on average (53% of the measured mean), as an offset and not a factor, and the other hybrids' were larger still. In GaN about 0.07 eV of that comes from how the measured ones are defined. Changes within a host were good to 28%, and those over 0.1 eV had the right sign in 96% of pairs. Ten phonon energies were 37% too low, largely as they leave out the ions beyond the cell.", "light": "Missed. All 16 energies were too low, by 0.45 eV on average (17%; DD-r²SCAN's missed by 12% and HISS's by 11%) and by up to 1.3 in ZnO, though changes over 0.2 eV within a host all had the right sign. Ten widths in GaN were within 11% on average, but their order was unreliable.", "cross_sections": "Missed badly. 30 of 44 got a value. The 16 that release under three times their relaxation energy were off by a median factor of 10, and by up to 10⁵. The other 14 were off by a median factor of about 6,000, and by up to 10¹⁰ or more, nearly all too low, as were all 7 at attractive centres.", "barriers": "Missed. The cross-sections' own had a value for only 11, which missed by 0.02 eV on average, or as much as their size. Of the 16 classical barriers on the curves, 8 were under 0.1 eV, and the rest were 0.12 to 2.3 eV. So a high barrier or a small cross-section here doesn't show that the real capture is slow."}, "known_error": "A random sample, of 69 levels of 25 defects, was repeated in HSE06 in a cell about twice as large, at one k-point. In gaps over 2 eV the levels moved by 0.3% of the gap on average, the relaxation energies by 1.5% of their mean and the barriers by 5% of theirs. In narrower gaps those were 1.3%, 7% and 27%, the last mostly in a few cases. Cross-sections typically moved under twofold, but at worst by over 10⁵ (in Ge). By the later, fuller set of those repeats, about one in nine distances between the minima, and one in seven Huang–Rhys factors, moved by 10% or more. Searching 26 crossings in all coordinates changed their barriers by about 20% of their mean, and lowered 5 by over 0.1 eV. In a small cell, VASP's HSE06 repeated 172 sums of the two relaxation energies to 0.3% of their mean in the wider gaps, and to 0.5% in the narrower. In one more it ended in another electronic state, and was 55% higher. A barrier that rests on an extended curve is rough. Searching 61 defects again, with three times the random moves, found a lower state at 7 of their 183 stable charges (4%).", "definitions": "Q is the mass-weighted distance along the straight line from the higher charge's minimum (x = 0) to the lower's (x = 1). A charge's relaxation energy is its energy at the other's structure above its own minimum. Its phonon energy is from the cell's curvature along Q about that minimum, and its Huang–Rhys factor counts the phonons in its relaxation. A barrier on the curves is the least classical energy at which the two states meet, with the carrier at its band's edge. Tunnelling or a crossing off the line can make a real activation energy far lower, and a repulsive centre's field adds to it. Marcus's is (released − λ)²/4λ, for the mean relaxation energy λ, where the two are within twofold. A capture is inverted if it releases more than the final charge's relaxation energy. Light's energies are vertical ones, between the level and that band's edge. They're given where they lie in the gap and both charges keep the carrier on the defect, and don't show that it glows. A width is at half height, for a Gaussian. It takes one vibration along the line for all those in the cell, and so is narrower than they would give wherever soft and stiff ones both take part. A cross-section is for direct capture by many phonons alone, into one final structure, and is the coefficient over √(3kT/m), with the density-of-states mass. It leaves out capture through excited or hydrogen-like states, other vibrations, Auger capture and light, so a real one can be far larger. The carrier is taken to be in its band, though many oxides trap holes by themselves. A host's atom between the sites, with an empty site beside it, has sometimes just swung aside by about 1 Å, with its bonds whole. A small v is a vacancy.", "notes_with_values_in_HSE06_unless_they_name_another_method": ["Some of these results are doubtful; see the notes after them."], "band_gap_eV": {"HSE06": 5.59, "DD-r²SCAN": 6.65, "HISS": 6.62, "r²SCAN": 4.91}, "level_above_valence_band_eV": {"HSE06": 4.81, "DD-r²SCAN": 5.31, "HISS": 5.34, "r²SCAN": 4.21}, "distance_between_the_minima_u½Å": {"HSE06": 1.73, "DD-r²SCAN": 1.75, "HISS": 1.71, "r²SCAN": 1.74}, "longest_move_of_an_atom_Å": {"HSE06": 0.18, "DD-r²SCAN": 0.18, "HISS": 0.18, "r²SCAN": 0.19}, "part_of_each_relaxation_energy_from_ions_beyond_the_cell_eV": 0.2, "states": [{"charge": 1, "net_spin_μB": 0, "structure_in_HSE06": "One Sc lies on a 4-fold site of Al, with 4 N at 2.02 to 2.12 Å. One H lies between the sites, with 1 N at 1.03 Å. Those two atoms are 3.15 Å apart.", "relaxation_energy_eV": {"HSE06": 1.13, "DD-r²SCAN": 1.21, "HISS": 1.2, "r²SCAN": 1.14}, "phonon_energy_meV": {"HSE06": 52, "DD-r²SCAN": 53, "HISS": 54, "r²SCAN": 51}, "Huang_Rhys_factor": {"HSE06": 20.0, "DD-r²SCAN": 21.0, "HISS": 20.0, "r²SCAN": 20.0}}, {"charge": 0, "net_spin_μB": 1, "structure_in_HSE06": "One Sc lies on a 4-fold site of Al, with 4 N at 2.03 to 2.16 Å. One H lies between the sites, with 1 N at 1.02 Å. Those two atoms are 3.15 Å apart.", "relaxation_energy_eV": {"HSE06": 0.86, "DD-r²SCAN": 0.97, "HISS": 0.93, "r²SCAN": 0.89}, "phonon_energy_meV": {"HSE06": 49, "DD-r²SCAN": 51, "HISS": 51, "r²SCAN": 49}, "Huang_Rhys_factor": {"HSE06": 15.0, "DD-r²SCAN": 17.0, "HISS": 16.0, "r²SCAN": 16.0}}], "electron_capture": {"reaction": "Sc_Al–H_i(+1) + e⁻ → Sc_Al–H_i(0)", "centre": "attractive", "energy_released_eV": {"HSE06": 0.78, "DD-r²SCAN": 1.34, "HISS": 1.28, "r²SCAN": 0.69}, "barrier_rests_on_an_extended_curve_in": "HSE06, DD-r²SCAN and HISS", "barrier_on_the_curves_eV": {"HSE06": 0.01, "DD-r²SCAN": 0.06, "HISS": 0.03, "r²SCAN": 0.02}, "Marcus's_barrier_eV": {"HSE06": 0.01, "DD-r²SCAN": 0.01, "HISS": 0.01, "r²SCAN": 0.03}, "emitted_light_eV": {"DD-r²SCAN": 0.37, "HISS": 0.36}, "absorbed_light_that_frees_the_carrier_eV": {"HSE06": 1.91, "DD-r²SCAN": 2.55, "HISS": 2.48, "r²SCAN": 1.83}, "direct_multiphonon_cross_section_at_300_K_cm²": {"HSE06": 9e-14, "DD-r²SCAN": 4e-14, "HISS": 6.2e-14, "r²SCAN": 8e-14}, "its_range_among_the_hybrids_in_decades": 0.4, "in_HSE06": {"coupling_eV_per_u½Å": 0.053, "coupling_taken_at": "Sc_Al–H_i(0)", "Sommerfeld_factor_at_300_K": 11.0, "coefficient_at_300_K_cm³_per_s": 1.9e-06, "cross_section_cm²": {"150 K": 2e-13, "450 K": 5.5e-14}, "its_activation_energy_near_300_K_eV": -0.03}}, "hole_capture": {"reaction": "Sc_Al–H_i(0) + h⁺ → Sc_Al–H_i(+1)", "centre": "neutral", "energy_released_eV": {"HSE06": 4.81, "DD-r²SCAN": 5.31, "HISS": 5.34, "r²SCAN": 4.21}, "barrier_on_the_curves_eV": {"HSE06": "over 2.5", "DD-r²SCAN": "over 2.5", "HISS": "over 2.5", "r²SCAN": "over 2.5"}, "Marcus's_barrier_eV": {"HSE06": "over 2.5", "DD-r²SCAN": "over 2.5", "HISS": "over 2.5", "r²SCAN": "over 2.5"}, "emitted_light_eV": {"HSE06": 3.68, "DD-r²SCAN": 4.1, "HISS": 4.13, "r²SCAN": 3.08}, "its_width_at_0_K_eV": {"HSE06": 0.63, "DD-r²SCAN": 0.65, "HISS": 0.66, "r²SCAN": 0.63}, "absorbed_light_that_frees_the_carrier_eV": {"DD-r²SCAN": 6.28, "HISS": 6.26}, "doubts_on_the_cross_section": "In HSE06 the capture releases over three times its relaxation energy, where one vibration gives far too little, and other routes usually take over. The coupling along the line is very weak, as it is where symmetry forbids it, so other vibrations, or a band just past the edge, may carry the capture.", "direct_multiphonon_cross_section_at_300_K_cm²": {"HSE06": "under 1e-24", "DD-r²SCAN": "under 1e-24", "HISS": "under 1e-24", "r²SCAN": "under 1e-24"}, "in_HSE06": {"coupling_eV_per_u½Å": 0.0021, "coupling_taken_at": "Sc_Al–H_i(0)", "Sommerfeld_factor_at_300_K": 1.0}}, "agreement_between_methods": {"the_level_lies": {"in the gap's upper half": "HSE06, DD-r²SCAN, HISS and r²SCAN"}, "the_lower_barrier_on_the_curves_is": {"the electron's": "HSE06, DD-r²SCAN, HISS and r²SCAN"}, "the_electron's_capture_is": {"not inverted": "HSE06 and r²SCAN", "inverted": "DD-r²SCAN and HISS"}, "the_hole's_capture_is": {"inverted": "HSE06, DD-r²SCAN, HISS and r²SCAN"}, "range_of_λ_among_the_hybrids_as_percent_of_its_mean": 9}, "atoms_in_HSE06": {"orbital_that_takes_the_carrier": "By Löwdin's projections at x = 0.5 and one k-point, which can make like atoms differ, it has 45% on Sc1 (mostly d), 13% on Al2 (mostly p) and 7% on Al4 (mostly p), and 3% on the half of the atoms that is furthest from the defect.", "bonds_and_near_distances_that_change_most_Å_from_+1_to_0": ["Sc1–Al2 3.18 → 2.91", "N3–Sc1 2.018 → 2.137", "Al2–N6 1.868 → 1.970", "N7–Sc1 2.923 → 2.993", "Al3–N1 1.995 → 1.927", "Al1–N1 1.967 → 1.906", "Al4–N9 1.866 → 1.908"], "columns": "atom | place at x = 0, in Å from the defect's middle | move to x = 1, in Å | moments at x = 0 and 1, in μB | Bader charges likewise", "nearest_atoms": ["Sc1 | 0.00 1.51 0.45 | -0.11 -0.06 0.05 | 0.00 0.37 | 1.96 1.67", "H1 | 0.00 -1.51 -0.45 | -0.09 -0.04 0.00 | 0.00 0.00 | 0.38 0.38", "N1 | 0.00 -0.53 -0.15 | 0.08 -0.04 -0.08 | 0.00 0.05 | -2.06 -2.13", "N2 | -1.66 2.53 -0.07 | -0.03 0.05 -0.04 | 0.00 0.02 | -2.32 -2.37", "N3 | 1.66 2.53 -0.07 | 0.00 -0.02 0.01 | 0.00 0.01 | -2.32 -2.38", "Al1 | 1.69 -1.19 0.62 | 0.00 0.00 -0.03 | 0.00 0.01 | 2.48 2.48", "Al2 | -1.69 -1.18 0.62 | 0.04 0.17 0.04 | 0.00 0.15 | 2.48 2.33", "N4 | 0.00 1.56 2.51 | 0.01 0.02 0.08 | 0.00 0.02 | -2.33 -2.37", "Al3 | 0.00 -0.23 -2.12 | 0.03 -0.01 -0.01 | 0.00 0.01 | 2.48 2.48", "N5 | 1.56 -2.93 -0.04 | 0.02 -0.02 0.00 | 0.00 0.00 | -2.47 -2.48", "N6 | -1.56 -2.93 -0.04 | 0.01 0.07 0.02 | 0.00 0.00 | -2.47 -2.46", "N7 | 0.00 1.59 -2.47 | 0.00 -0.01 -0.02 | 0.00 0.00 | -2.48 -2.48", "Al4 | -3.15 1.59 0.56 | 0.06 -0.04 0.01 | 0.00 0.08 | 2.48 2.47", "N8 | -3.12 -0.21 -0.03 | -0.06 -0.02 -0.04 | 0.00 0.05 | -2.48 -2.53", "N9 | -4.68 2.48 -0.03 | 0.02 -0.01 0.01 | 0.00 0.00 | -2.48 -2.48"]}, "curves_in_HSE06": {"columns": "x | Q in u½Å | the cell's energy in eV above its own minimum, of Sc_Al–H_i(+1) | of Sc_Al–H_i(0). Brackets mark a point that the curve leaves out, as one charge's electrons are changing their state there or before it, and a dash one that wasn't obtained.", "points": ["-1.62 | -2.79 | 2.609 | –", "-1.20 | -2.07 | 1.407 | –", "-0.79 | -1.36 | 0.605 | –", "-0.39 | -0.67 | 0.142 | (0.968)", "0.00 | 0.00 | 0.000 | (0.664)", "0.25 | 0.43 | 0.059 | 0.414", "0.50 | 0.86 | 0.234 | 0.196", "0.75 | 1.29 | 0.526 | 0.052", "1.00 | 1.73 | 0.933 | 0.000", "1.42 | 2.44 | 1.869 | 0.159", "1.80 | 3.11 | 3.026 | 0.617", "2.19 | 3.77 | 4.477 | 1.414", "2.58 | 4.46 | 6.267 | 2.613"]}, "host_crystal": {"primitive_cell_Å": ["3.1071 0.0000 0.0000", "-1.5536 2.6908 0.0000", "0.0000 0.0000 4.9789"], "supercell_matrix": [[-4, 0, 0], [1, -2, 2], [2, 5, 0]], "nearest_image_Å": 12.4, "means_over_directions_in_r²SCAN": {"optical_permittivity": 4.24, "static_permittivity": 8.23, "mean_longitudinal_optical_phonon_meV": 113}, "masses_of_one_band_and_valley_in_HSE06": {"electron": {"density_of_states": 0.3, "harmonic_mean": 0.3}, "hole": {"density_of_states": 1.6, "harmonic_mean": 0.64}}}, "notes_on_the_results": {"notes_with_values_in_HSE06_unless_they_name_another_method": ["This Sc_Al–H_i(0) lies 0.48 eV above the lowest that was found at that charge, and so is metastable. The level between the two charges' lowest states is at 4.33 eV from the valence band's edge.", "Sc_Al–H_i(0) is never the lowest charge (a negative U), by at least 1.14 eV: +1 and -1 are equal at 3.20 eV from the valence band's edge.", "In HSE06 and HISS the carrier changes its orbital on the defect between the minima. The curves keep to one orbital, so barriers beyond that change are less sure."]}, "run_times": ["HSE06 relaxation and search for lower electronic states in our DFT code, 4 runs (161 atoms): 21 to 28 s each on one H100.", "HSE06 in our DFT code: both charges' relaxations, the points of both curves, and the searches for lower electronic states (161 atoms): 126 s on one H100.", "HSE06 relaxation of the perfect supercell, and band edges in the primitive cell, in our DFT code (160 atoms): 16 s on one H200.", "HSE06 electron–phonon couplings with the band edges in our DFT code (161 atoms): 92 s on one H100.", "DD-r²SCAN in our DFT code: both charges' relaxations, the points of both curves, and the searches for lower electronic states (161 atoms): 154 s on one H100.", "DD-r²SCAN relaxation of the perfect supercell, and band edges in the primitive cell, in our DFT code (160 atoms): 17 s on one H200.", "HISS in our DFT code: both charges' relaxations, the points of both curves, and the searches for lower electronic states (161 atoms): 183 s on one H100.", "HISS relaxation of the perfect supercell, and band edges in the primitive cell, in our DFT code (160 atoms): 34 s on one H200.", "r²SCAN in our DFT code: both charges' relaxations, the points of both curves, and the searches for lower electronic states (161 atoms): 521 s on 32 vCPUs (AMD EPYC 9755).", "r²SCAN relaxation of the perfect supercell, and band edges in the primitive cell, in our DFT code (160 atoms): 12 s on one H200."]}